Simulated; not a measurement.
{"formula": "NaYZnSe3", "space_group": "P2_1/m", "property": "spin–orbit splittings at the band edges", "method": {"name": "r²SCAN with spin–orbit coupling", "program": "dft", "known_error": "In our tests on 11 semiconductors with no atom heavier than tellurium, r²SCAN's split-off energies were typically 5% under the measured ones (in Carrier and Wei, arXiv:cond-mat/0403409), while its gaps are usually too narrow, and its spin splittings have had only one test against measurement (Sakano et al., arXiv:1205.3005)."}, "notes": ["The bands, and so the gap, were made self-consistent with spin–orbit coupling, with no atom moved.", "The crystal has an inversion, which with time reversal keeps every level twofold, so no band's spins are split.", "The remaining notes are on the crystal's structure and ground state.", "The gap in r²SCAN+rVV10 is typically 20 to 30% too narrow, by our tests."], "structure": {"cell": {"a": 8.27, "b": 4.046, "c": 9.454, "beta": 103.33}, "sites": [["Na", "2e", 0.1924, 0.25, 0.2069], ["Y", "2e", 0.6702, 0.25, 0.1483], ["Zn", "2e", 0.0836, 0.25, 0.5997], ["Se", "2e", 0.0867, 0.25, 0.8558], ["Se", "2e", 0.5648, 0.25, 0.8396], ["Se", "2e", 0.7779, 0.25, 0.4726]], "relaxed_in": "r²SCAN+rVV10", "starting_structure": "a calculated one from the Alexandria database"}, "values": {"r²SCAN_gap_without_the_coupling_eV": 2.37, "r²SCAN_gap_with_the_coupling_eV": 2.27, "valence_top_at": "Γ", "conduction_bottom_at": "Γ", "valence_split_off_energy_eV": 0.39, "valence_spin_splitting_meV": 0, "valence_spin_splitting_coefficient_α_eV_Å": 0, "conduction_spin_splitting_meV": 0, "conduction_spin_splitting_coefficient_α_eV_Å": 0}, "ground_state": {"method": "r²SCAN+rVV10", "program": "dft", "energy_above_hull_meV_per_atom": 89, "magnetic_order": "none"}, "notes_on_the_results": {"notes": ["Without the coupling, the valence edge at Γ has three levels within 160 meV. With it, the second pair of levels there lies 90 meV lower than the first, and the third 454 meV lower. That fits one threefold level which the crystal field has split, with a split-off energy of 393 meV, though the levels' orbitals weren't examined.", "Without the coupling, the conduction edge isn't a threefold level that lies clear of the other bands, so it gets no split-off energy."]}, "run_times": {"this_property": ["r²SCAN single point, 2 runs (12 atoms): 12 s (30 k-points) and 24 s (120 k-points) on 4 vCPUs (Intel Xeon).", "r²SCAN single point with band energies (12 atoms, 30 k-points, bands at 88 k-points): 11 s on 16 vCPUs (Intel Xeon).", "r²SCAN single point with band energies (12 atoms, 30 k-points, bands at 12 k-points): 13 s on 4 vCPUs (Intel Xeon).", "r²SCAN+SOC single point with band energies (12 atoms, 30 k-points, with a search for the band edges over many further k-points): 17 s on 16 vCPUs (Intel Xeon).", "Together these used 11 vCPU-minutes."]}}